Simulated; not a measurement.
{"formula": "Co23B6", "space_group": "Fm-3m", "property": "surface energy and work function", "of": {"face": "(1 1 0)", "terminations": ["Co, with 4 Co at 0.09 Å beneath it as cut", "Co9B2, with Co at 1.16 Å beneath it as cut"]}, "method": {"name": "r²SCAN on a slab", "program": "dft", "known_error": "In our r²SCAN tests on four faces of Fe and Ni, work functions were 0.25 to 1.0 eV too low, and Fe's mean surface energy matched measurement; other magnets' are untested."}, "notes": ["The slab was started in the crystal's magnetic order, and no other was tried at the face.", "The surface stress is rough: in our test on one face of a metal, it went from 0.8 to 1.9 N/m with the mesh and the thickness.", "The moments are sizes, for each element's outermost atoms, however deep those lie. Each is within a sphere whose radius is about 0.4 of its atom's shortest bond, so a change in that bond at the face changes the value by that alone.", "The cut breaks 60.5 Co–Co (2.33 to 2.84 Å) and 15.8 Co–B (2.07 to 2.08 Å) bonds per nm², for the two new faces together.", "The slab's two sides differ, so its energy and stress are their means, and any pair of numbers is in the order of the terminations.", "The slab is bare and stoichiometric. A learned potential (PET-OMat) chose its cut and starting positions, from which r²SCAN relaxed it, with its middle held. A reconstruction may have been missed, and no other thickness was tried.", "The remaining notes are on the crystal's structure and ground state.", "r²SCAN puts the magnetic metals Cr, Fe and Co too low in energy beside many of their compounds, so one that has been made can seem unstable, most of all where that element is among its competing phases.", "r²SCAN can give a metal moments that are too large, or that the real one lacks, and can choose the wrong order."], "structure": {"cell": {"a": 10.373}, "sites": [["Co", "4a", 0, 0, 0], ["Co", "8c", 0.25, 0.25, 0.25], ["Co", "32f", 0.3798, 0.3798, 0.3798], ["Co", "48h", 0, 0.1706, 0.1706], ["B", "24e", 0.2759, 0, 0]], "relaxed_in": "r²SCAN", "starting_structure": "a measured one from the Crystallography Open Database", "slab": {"atoms": 87, "thickness_A": 11.0, "surface_cell": {"a": 7.33, "b": 10.37, "gamma": 90.0}}}, "values": {"mean_surface_energy_J_per_m2": 2.64, "work_function_eV": [4.72, 4.6], "mean_tensile_surface_stress_averaged_over_directions_N_per_m": 1.5, "outer_atoms_move_out_from_slab_middle_A": [{"Co": -0.21}, {"Co": {"least": -0.24, "greatest": -0.04}, "B": -0.07}], "moment_within_spheres_of_topmost_atoms_μB": [{"Co": 1.74}, {"Co": {"least": 1.64, "greatest": 2.16}}], "their_moment_within_spheres_in_the_crystal_μB": [{"Co": 1.64}, {"Co": {"least": 1.36, "greatest": 2.23}}]}, "ground_state": {"method": "r²SCAN", "program": "dft", "energy_above_hull_meV_per_atom": 34, "magnetic_order": "ferromagnetic"}, "run_times": {"this_property": ["The learned potential PET-OMat, first guess at the structure, which DFT may not use (29 atoms): 9 s on 4 vCPUs (AMD EPYC).", "The learned potential PET-OMat, screening and relaxations of candidate slabs, 3 runs (at most 96 atoms): from 57 s (1 face) to 88 s (3 faces) on 16 vCPUs (AMD EPYC), summing to 3.5 min.", "r²SCAN relaxation in a fixed cell, 4 runs (spin-polarised, cell with vacuum): from 2.5 min (58 atoms, 25 k-points, 6 steps) to 11 min (87 atoms, 20 k-points, 10 steps) on 16 vCPUs, summing to 20 min.", "r²SCAN single point, 2 runs (spin-polarised): 5 s (58 atoms, 64 k-points, cell with vacuum) and 9 s (29 atoms, 864 k-points) on one H100 GPU.", "r²SCAN single point, 5 runs (spin-polarised): from 2.7 min (29 atoms, 704 k-points) to 8.0 min (87 atoms, 48 k-points, cell with vacuum) on 16 vCPUs, summing to 29 min.", "Together these used 14 vCPU-hours and 14 s of an H100.", "These runs were for 4 cuts of its faces together."]}}